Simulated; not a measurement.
{"formula": "RbGdCuS3", "space_group": "Cmcm", "property": "orbital make-up of the electronic states", "method": {"name": "r²SCAN+rVV10, with Löwdin's projections of the states", "program": "our DFT code", "known_error": "In our tests on 61 crystals, our DFT code and VASP agreed within 0.05 eV on a centre and 1 point on a share nine times in ten, but another choice of orbitals often changes a share by 10 to 60% of itself, and typically moves a centre by 0.1 eV, or by 0.3 for an early metal's d and 0.7 for a metal's p."}, "notes": ["Our DFT code projects the states on free atoms' orbitals, made orthogonal by Löwdin's method, and our own script averages over energy, so counts and shares are approximate.", "A shell's centre is the mean energy of the middle 80% of its filled states, over all its element's atoms, and its marks are the means around their 10% and 90% points. Its count includes its share of the bonds, so a formally empty shell has one too.", "r²SCAN puts Gd's filled 4f states about 3 eV too high, and its empty ones too low.", "Energies are from the Fermi level, and states are counted down to −12 eV, or −17 for Rb 4p, Gd 5d and S 3p. A shell may have gaps between its marks, so its centre is a mean and needn't be a level. Weight in a distant band can pull a mark far out, and the centre too.", "Densities of states are of both spins, and are converged to about 5%, except beside narrow peaks and in dips. Those at the Fermi level are averaged over about 0.1 eV, so beside a steep edge they take in its tail.", "The empty d shell of Rb isn't projected on, though those of Ca, Sr and Ba are. So the other atoms' figures take in part of that weight, and can read up to about a fifth higher than they would beside one of those three.", "The rest of the states lies in shells that aren't named, such as most elements' outer s, or in no orbital, as between the atoms. Most metals' empty p shells aren't projected on, so their neighbours' counts and shares take in part of that weight.", "The d shell of Gd is wide enough to take in part of the neighbours' states, so its weight in the filled states and at the Fermi level can be too high.", "These states are calculated without spin–orbit coupling, which would split Gd 4f and Rb 4p.", "The remaining notes are on the crystal's structure and ground state.", "r²SCAN+rVV10 can give a metal moments that are too large, or that the real one lacks, and can choose the wrong order."], "caution": "The crystal's structure or ground state is in some doubt; see the notes after the results.", "structure": {"cell": {"a": 3.997, "b": 13.959, "c": 10.638}, "sites": [["Rb", "4c", 0, 0.2637, 0.25], ["Gd", "4a", 0, 0, 0], ["Cu", "4c", 0, 0.547, 0.25], ["S", "4c", 0, 0.9575, 0.25], ["S", "8f", 0, 0.374, 0.5627]], "relaxed_in": "r²SCAN+rVV10", "starting_structure": "a calculated one from the Open Quantum Materials Database"}, "values": {"filled_shells": {"Rb 4p": {"electrons_per_atom": 6.0, "centre_eV": -10.34, "lower_mark_eV": -10.6, "upper_mark_eV": -10.2}, "Gd 5d": {"electrons_per_atom": 1.9, "centre_eV": null, "lower_mark_eV": null, "upper_mark_eV": -1.0}, "Gd 4f": {"electrons_per_atom": 7.1, "centre_eV": -4.07, "lower_mark_eV": -4.2, "upper_mark_eV": -3.9}, "Cu 3d": {"electrons_per_atom": 9.5, "centre_eV": -2.57, "lower_mark_eV": -3.8, "upper_mark_eV": -0.8}, "S 3p": {"electrons_per_atom": 4.8, "centre_eV": -2.23, "lower_mark_eV": -4.1, "upper_mark_eV": -0.6}}, "states_at_the_fermi_level_per_eV_per_atom": 0.48, "mean_states_per_eV_per_atom_in_ranges_from_the_fermi_level": {"−1.5 to 0 eV": 0.86, "−0.3 to 0 eV": 0.35, "0 to 0.3 eV": 0.39, "0 to 1.5 eV": 0.11}, "shares_at_the_fermi_level_percent": {"S 3p": 63, "Cu 3d": 31, "Gd 5d": 2, "Gd 4f": 1, "the rest": 3}, "states_at_the_fermi_level_per_eV_per_atom_of_its_element": {"Gd 5d": 0.071, "Gd 4f": 0.019, "Cu 3d": 0.92, "S 3p": 0.61}}, "ground_state": {"method": "r²SCAN+rVV10", "program": "our DFT code", "energy_above_hull_meV_per_atom": 61, "magnetic_order": "antiferromagnetic", "kind_of_order_is_decided_in_this_method": false}, "notes_on_the_results": {"notes": ["Part of Gd 5d lies far down, among the s bands, which pull its lower mark down to −12.1 eV, and can pull its centre too, which comes out at −3.69 eV, so neither is given as a value.", "Within 1.5 eV of the Fermi level the density of states, per eV and atom and averaged over about 0.1 eV, is highest (1.17) at −0.65 eV. Within 1.5 eV of the Fermi level it is lowest (0.000) at the upper end of that range.", "The remaining notes are on the crystal's structure and ground state.", "The magnetic order is undecided, since the lowest states are too close to rank with confidence."]}, "run_times": {"this_property": ["Our DFT code, r²SCAN+rVV10 single point with density of states (24 atoms, 108 k-points, 595-point k-mesh for the density of states, spin-polarised): 4.2 min on 16 vCPUs (Intel Xeon)."]}}